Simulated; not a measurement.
{"formula": "Cs2HgSiF6", "space_group": "Fm-3m", "property": "relaxed structure and formation energy", "method": {"name": "r²SCAN", "program": "dft", "known_error": "On oxides and halides in our tests, it missed measured formation enthalpies by 0.07 eV per atom and volumes by 1% on average. Its competing phases and elements may have used any of our builds. Put on one zero, their energies agreed within 0.13 meV per atom in nine of ten, but about one magnetic run in fifty ended in another state."}, "notes": ["A learned potential took the relaxation's first steps, and DFT finished it. No distortion of lower symmetry was looked for, except any that an order of spins or orbitals brings, so the crystal may be unstable against one.", "The values with spin–orbit coupling rest on a further run, with no atom moved. All the others leave it out.", "The hull is built from a list of measured and predicted phases of these elements, in the same method. Most of those were relaxed by a learned potential and then loosely by DFT, which in a few left the potential's cell as it was.", "Our list of phases has no other structure of this formula, so none was compared.", "The gap of a halide in r²SCAN is typically 25 to 35% too narrow, by our tests.", "With spin–orbit coupling a gap in r²SCAN is usually too narrow, so it needn't be nearer the real one than the gap without."], "values": {"formation_energy_eV_per_atom": -3.015, "energy_above_hull_meV_per_atom": 72, "cohesive_energy_eV_per_atom": 4.19, "band_gap_eV": 5.21, "gap_is_direct": false, "least_direct_gap_eV": 5.31, "density_g_per_cm3": 4.95, "volume_Å3_per_atom": 20.4, "magnetic_order": "none", "formation_energy_with_spin_orbit_eV_per_atom": -3.006, "band_gap_with_spin_orbit_eV": 5.02, "least_direct_gap_with_spin_orbit_eV": 5.13, "dimensions_of_bonding": 3, "is_polar": false, "nearest_neighbours_Å": {"Si–F": 1.7, "Hg–F": 2.98, "Cs–F": 3.37}, "neighbours": {"Cs": "12 F at 3.37 Å", "Hg": "6 F at 2.98 Å [HgF₆ octahedron]", "Si": "6 F at 1.70 Å [SiF₆ octahedron]", "F": "1 Si at 1.70 Å, 1 Hg at 2.98 Å (Si–F–Hg 180°) and 4 Cs at 3.37 Å"}, "lowest_mixture_of_other_formulas": [{"formula": "Cs2SiF6", "space_group": "Fm-3m", "share_of_atoms": 0.9, "formation_energy_eV_per_atom": -3.43, "structure_is_from": "the Materials Project"}, {"formula": "Hg", "share_of_atoms": 0.1}], "energy_above_that_mixture_meV_per_atom": 72}, "structure": {"cell": {"a": 9.345}, "sites": [["Cs", "8c", 0.25, 0.25, 0.25], ["Hg", "4a", 0, 0, 0], ["Si", "4b", 0.5, 0.5, 0.5], ["F", "24e", 0.3184, 0, 0]], "relaxed_in": "r²SCAN", "before_relaxation": {"source": "a calculated one from the Alexandria database", "space_group": "Fm-3m", "cell": {"a": 9.555}, "sites": [["Cs", "8c", 0.25, 0.25, 0.25], ["Hg", "4a", 0, 0, 0], ["Si", "4b", 0.5, 0.5, 0.5], ["F", "24e", 0.3197, 0, 0]]}}, "notes_on_the_results": {"notes": ["Through its 6 F, Hg shares corners with 6 Si. Through its 6 F, Si shares corners with 6 Hg. That count leaves out Cs.", "The formation energy is relative to bcc Cs, solid Hg, diamond Si and F₂ molecules.", "No moments survive from a start with parallel spins.", "The band gap is indirect, from X to a point near k = (0.57, 0, 0). At their nearest, the two edges' k-points lie 0.29 Å⁻¹ apart. The least direct gap lies at a point near k = (0.76, 0, 0). Here k is in the reciprocal axes of the conventional cell."]}, "run_times": {"relaxation_and_ground_state": ["The learned potential PET-MAD, first guess at the structure, which DFT may not use (10 atoms): 15 s on 4 vCPUs (AMD EPYC).", "r²SCAN single point, 3 runs (10 atoms): from 5 s (3×3×3 k-mesh) to 8 s (4×4×4 k-mesh, spin-polarised) on 4 vCPUs (Intel Xeon), summing to 20 s.", "r²SCAN relaxation (10 atoms, 4×4×4 k-mesh, 5 steps): 11 s on 4 vCPUs (Intel Xeon).", "r²SCAN single point with band energies, 2 runs (10 atoms, 4×4×4 k-mesh): 8 s (bands at 22 k-points) and 14 s (bands at 33 k-points) on 4 vCPUs (Intel Xeon).", "r²SCAN+SOC single point with band energies (10 atoms, 3×3×3 k-mesh, bands at 11 k-points): 12 s on 4 vCPUs (Intel Xeon).", "r²SCAN+SOC single point with band energies (10 atoms, 3×3×3 k-mesh, with a search for the band edges over many further k-points): 7 s on 16 vCPUs (Intel Xeon).", "Together these used 7.2 vCPU-minutes."]}}